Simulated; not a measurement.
{"formula": "K3Ni2F7", "space_group": "I4/mmm", "property": "refractive index and optical absorption", "method": {"name": "r²SCAN+U by independent particles, moved to HSE06's gap, without excitons, local fields, phonons or spin–orbit coupling", "program": "dft", "known_error": "We have no test on magnets, and in our tests on 54 other crystals with direct gaps over 1.2 eV, it missed the refractive index measured below the gap by 3% on average."}, "notes": ["In a magnet one shift for all transitions is crude, and those within an ion's own shell, which colour many such crystals, are missing.", "The onsets share the error of HSE06's gap. In our tests on 44 magnetic insulators of 3d metals, HSE06 missed the measured gap, mostly an edge of absorption, by 0.7 eV on average, and was usually too wide.", "The remaining notes are on the crystal's structure and ground state.", "In our tests on five chlorides and bromides, the gap in r²SCAN with a U was up to 1.5 eV too narrow. We have tested no fluoride, whose gap may be several eV too narrow.", "r²SCAN+U can choose the wrong magnetic order, or give one to a crystal that really has none."], "values": {"refractive_index_at_long_wavelengths": 1.48, "electronic_permittivity": 2.2, "refractive_index_at_589_nm": 1.49, "birefringence_at_long_wavelengths": 0.002, "birefringence_at_589_nm": 0.002, "abbe_number": 73, "onset_of_direct_absorption_at_1_per_μm_eV": 6.54, "onset_above_band_gap_eV": 0.23, "onset_of_direct_absorption_at_10_per_μm_eV": 6.67, "direct_absorption_at_589_nm_per_μm": 0, "efficiency_of_an_ideal_solar_cell_0.5_μm_thick_by_direct_absorption_percent": 0.0}, "structure": {"cell": {"a": 4.015, "c": 21.018}, "sites": [["K", "2a", 0, 0, 0], ["K", "4e", 0, 0, 0.1845], ["Ni", "4e", 0, 0, 0.4038], ["F", "2b", 0, 0, 0.5], ["F", "4e", 0, 0, 0.3089], ["F", "8g", 0, 0.5, 0.095]], "relaxed_in": "r²SCAN+U (U = 2.4 eV on Ni)", "starting_structure": "a calculated one from the Materials Project"}, "ground_state": {"method": "r²SCAN+U", "program": "dft", "energy_above_hull_meV_per_atom": 0, "magnetic_order": "antiferromagnetic"}, "notes_on_the_results": {"notes": ["Every transition is moved up by 1.09 eV, which makes the least direct gap 6.32 eV, as in HSE06. That is also its band gap, to within 0.02 eV.", "The transition across r²SCAN+U's least direct gap is forbidden or nearly so: its Kane energy 2|p|²/m is under 0.01 eV. No transition at that point up to 3.0 eV higher has a mean Kane energy of 1 eV.", "Some polarisation reaches 1 per μm at 6.51 eV, and at 6.60 eV all of them do, a spread of 0.09 eV. By axis, it is first reached at 6.51 eV across c and 6.60 eV along c.", "Up to 13 eV, the mean ε₂, smoothed, has peaks of 1.6 at 7.0 eV, 0.99 at 8.9 eV, 1.0 at 10.1 eV and 1.2 at 11.4 eV."]}, "run_times": {"this_property": ["HSE06 single point with band energies (24 atoms, 20 k-points, bands at 4 k-points, spin-polarised): 48 s on 16 vCPUs (AMD EPYC).", "r²SCAN+U single point with independent-particle optics, 2 runs (24 atoms, 128 k-points, spin-polarised): 55 s (1 k-point for the optics, 66 empty bands) and 33 min (93 empty bands) on 16 vCPUs (AMD EPYC).", "Together these used 9.2 vCPU-hours."]}}